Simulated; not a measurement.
{"formula": "Zr2Cu2In", "space_group": "P4_2/mnm", "property": "Raman spectrum", "method": {"name": "harmonic modes at Γ, from force constants by displacements in r²SCAN", "program": "The DFT code, with our own scripts for the modes and their symmetries", "known_error": "In our tests on 8 metals, half of 23 measured Raman lines were met within 2.1%, but three were 13 to 15% off."}, "notes": ["The lines' areas aren't calculated.", "Scattering by magnons is left out.", "The k-points can move a metal's low modes far: in our tests a denser mesh raised one by half in one metal, and made a large imaginary one real in another."], "caution": "Some of these results are doubtful; see the notes after them.", "structure": {"cell": {"a": 7.221, "c": 6.842}, "sites": [["Zr", "4f", 0.1512, 0.1512, 0], ["Zr", "4g", 0.3079, 0.6921, 0], ["Cu", "8j", 0.3772, 0.3772, 0.2019], ["In", "4d", 0, 0.5, 0.25]], "relaxed_in": "r²SCAN", "starting_structure": "a calculated one from the Open Quantum Materials Database"}, "values": {"lines_allowed_by_symmetry": 20, "strongest_line_cm-1": null, "strongest_line_percent_of_area": null, "strongest_line_efficiency_1e-9_per_cm_per_sr": null, "total_efficiency_1e-9_per_cm_per_sr": null, "lines": [{"frequency_cm-1": 75, "symmetry": "B1g", "kinetic_energy_and_motion": "In 71%, Zr 26%"}, {"frequency_cm-1": 98, "symmetry": "A1g", "kinetic_energy_and_motion": "Cu 53%, Zr 47%"}, {"frequency_cm-1": 102, "symmetry": "Eg", "kinetic_energy_and_motion": "In 44%, Zr 39%, Cu 18%"}, {"frequency_cm-1": 109, "symmetry": "B2g", "kinetic_energy_and_motion": "In 96%"}, {"frequency_cm-1": 115, "symmetry": "Eg", "kinetic_energy_and_motion": "Zr 57%, Cu 28%"}, {"frequency_cm-1": 120, "symmetry": "B1g", "kinetic_energy_and_motion": "Zr 54%, Cu 43%"}, {"frequency_cm-1": 123, "symmetry": "Eg", "kinetic_energy_and_motion": "In 84%, Cu 15%"}, {"frequency_cm-1": 132, "symmetry": "A1g", "kinetic_energy_and_motion": "Zr 63%, Cu 37%"}, {"frequency_cm-1": 138, "symmetry": "Eg", "kinetic_energy_and_motion": "Cu 50%, In 37%"}, {"frequency_cm-1": 157, "symmetry": "Eg", "kinetic_energy_and_motion": "Cu 67%, Zr 32%"}, {"frequency_cm-1": 160, "symmetry": "B2g", "kinetic_energy_and_motion": "Zr 52%, Cu 44%"}, {"frequency_cm-1": 165, "symmetry": "B1g", "kinetic_energy_and_motion": "Zr 61%, Cu 23%, In 17%"}, {"frequency_cm-1": 165, "symmetry": "Eg", "kinetic_energy_and_motion": "Cu 89%"}, {"frequency_cm-1": 174, "symmetry": "B2g", "kinetic_energy_and_motion": "Cu 71%, Zr 28%"}, {"frequency_cm-1": 196, "symmetry": "B1g", "kinetic_energy_and_motion": "Zr 59%, Cu 32%"}, {"frequency_cm-1": 197, "symmetry": "B2g", "kinetic_energy_and_motion": "Zr 93%"}, {"frequency_cm-1": 211, "symmetry": "Eg", "kinetic_energy_and_motion": "Zr 56%, Cu 34%"}, {"frequency_cm-1": 221, "symmetry": "A1g", "kinetic_energy_and_motion": "Zr 56%, Cu 44%"}, {"frequency_cm-1": 233, "symmetry": "B2g", "kinetic_energy_and_motion": "Cu 77%, Zr 23%"}, {"frequency_cm-1": 244, "symmetry": "A1g", "kinetic_energy_and_motion": "Cu 66%, Zr 34%"}], "optical_modes_by_where_symmetry_allows_them": {"Raman": "4A1g + 4B1g + 5B2g + 7Eg", "infrared": "4A2u + 8Eu", "neither Raman nor infrared": "2A1u + 3A2g + 4B1u + B2u"}}, "ground_state": {"method": "r²SCAN", "program": "dft", "energy_above_hull_meV_per_atom": 0, "magnetic_order": "ferromagnetic", "kind_of_order_is_decided_in_this_method": false}, "notes_on_the_results": {"notes": ["In r²SCAN the crystal has no gap, so any laser would be in resonance.", "A separate calculation of its harmonic spectrum, by frozen waves, found no imaginary mode at its own wavevectors.", "The remaining notes are on the crystal's structure and ground state.", "The magnetic order is undecided, since the lowest states are too close to rank with confidence. DFT often gives a metal weak moments that the real one lacks, so this one's may not be real."]}, "run_times": {"this_property": ["r²SCAN finite-difference Γ-point phonons with their ground state (20 atoms, 250 k-points, spin-polarised): 36 min on 16 vCPUs (Intel Xeon)."]}}